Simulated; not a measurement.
{"material": "amorphous SiO₂/largely crystalline HfO₂ with an oxide layer of 75% Be and 25% Th", "family": "dipole layers between amorphous silica and largely crystalline hafnia", "design": {"dopant": "Be", "codopant": "Th", "share": 25}, "added_cations_1e14_per_cm2": {"Be": 5.44, "Th": 1.81}, "method": "Learned potentials made this structure. NEP89 quenched the two films, and PET-MAD relaxed them, and then, with every mass set to 25 u, melted the middle of the stack at 5000 K, held it at 3200 K for 4.5 ps, cooled it to 1400 K in 9 ps and then to 100 K, and relaxed it. r²SCAN at 500 eV (PAW, Γ point, dipole correction) then relaxed it for up to 12 steps, towards 0.12 eV/Å. Atoms tagged 0 stayed where the potentials put them, and those tagged 2 moved as one body. The undoped stacks' and crystalline oxides' values were calculated beforehand in the DFT code, with the same PAW files. A threshold shift is the vacuum step of a blank, which is the same stack with a layer of HfO₂, less this stack's.", "check_against_measurements": "This method missed its check: for six elements, differences between mean shifts were 0.32 V off, where 0.25 was allowed and predicting no change gives 0.44. That supports a large change's direction, and not its size. The other quantities are unchecked. No measured shift was compared for Be. No measured shift was compared for Th.", "limits": "There is no silicon channel, gate metal or fixed charge, and the layer was put at the interface by hand. The potentials have no explicit long-range electrostatics. PET-MAD's energies favour large dipoles more than r²SCAN's do, so it probably exaggerates differences between layers. The slab's free faces can set its gap. The melt's height is fixed by an assumed volume for each oxide, which the added thickness mostly repeats.", "note": "This is one small glass. Its step scatters from glass to glass by 0.6 to 1.2 V, depending on the layer, so only the mean of many is a prediction. A state's shares are as the DFT code divides it among the atoms, and another division would give other shares.", "zero_of_the_shifts": "The blank only adds HfO₂ to HfO₂, which should shift nothing, yet its vacuum step lies 0.26 ± 0.05 V from that of the stack with no layer, for an unknown cause. So the zero of these shifts is unsure by about that much, and those from the blank were mostly more negative than the measured ones. This layer's mean shift is negative from the blank and positive from the stack with no layer, so the calculation doesn't show which way it moves a threshold.", "threshold_shift_of_all_cells_V": {"mean": -0.109, "standard_error": 0.065, "cells": 127, "mean_from_the_stack_with_no_layer": 0.157}, "r2SCAN": {"vacuum_step_hafnia_less_silica_eV": -1.282, "slab_gap_eV": 4.16, "highest_filled_state_shares": {"O": 0.95, "Si": 0.0, "Hf": 0.04, "Th": 0.0, "Be": 0.0}, "lowest_empty_state_shares": {"O": 0.4, "Si": 0.0, "Hf": 0.56, "Th": 0.03, "Be": 0.0}, "threshold_shift_V": -0.135, "largest_force_left_eV_per_angstrom": 0.159, "dopants": {"Be": {"effective_coordination_number": 3.09, "oxygen_bond_angstrom": 1.596, "share_of_its_oxygens_on_Si": 0.78, "share_of_its_oxygens_on_Hf": 0.5}, "Th": {"effective_coordination_number": 5.66, "oxygen_bond_angstrom": 2.311, "share_of_its_oxygens_on_Si": 0.5, "share_of_its_oxygens_on_Hf": 0.67}}, "Si_O_Si_bridges": 34, "oxygens_on_one_Si": 28, "O_O_bonds": 0}, "structure_from_the_learned_potentials": {"cell_angstrom": [10.5, 10.5, 28.0], "elements": "O O O O O O Si O O O O O Si Si O O Si O O Si O O Si Si O O O Si O Si Si O O O O O Si O O O Si O O Si Si Si O Si Si Si Si Si O O Si Si O O O O O Si O O Si O O O O O O O Hf O Hf Hf O Hf Hf Hf O Hf O O O O O O O Hf Hf O Hf Hf O O O O Hf O O O Hf O O O O Hf O O O O O Hf O O O Hf Hf Hf O Hf O O O Hf Hf O O O O O O O O O O Hf Hf O O O Hf O O O O O Th Be Th O O Be O O Be Be O O Be Be", "tags": "110111010000111101000011111101010110011010100010111110011111100110000001211121212222122121212111212211212112111221112111122221221122122221211122111111111111111111", "positions_angstrom": [[10.098, 5.968, 12.395], [5.723, 9.519, 14.92], [5.738, 10.232, 6.178], [3.05, 9.734, 10.079], [1.488, 4.389, 11.65], [5.057, 3.491, 12.396], [6.43, 6.566, 7.407], [3.943, 4.891, 9.998], [1.25, 0.537, 7.291], [0.655, 1.933, 5.171], [3.642, 8.702, 6.616], [6.142, 5.999, 8.928], [6.086, 7.399, 12.461], [4.793, 6.249, 9.795], [10.059, 1.398, 8.978], [5.083, 0.924, 13.11], [0.728, 7.141, 7.807], [2.279, 1.763, 9.405], [9.621, 7.134, 5.261], [8.644, 1.46, 8.146], [10.139, 5.967, 7.565], [3.02, 0.403, 5.498], [2.454, 6.756, 15.528], [8.786, 2.085, 12.339], [5.595, 1.042, 16.604], [0.457, 3.982, 14.052], [6.008, 5.184, 15.705], [7.249, 5.88, 16.514], [0.461, 9.756, 5.066], [5.121, 9.823, 13.496], [0.999, 1.764, 8.328], [5.326, 6.809, 11.181], [2.16, 6.698, 7.155], [1.183, 7.628, 9.309], [8.374, 4.974, 14.011], [4.944, 6.432, 6.692], [1.363, 0.512, 5.675], [7.571, 2.159, 9.192], [8.766, 2.101, 13.93], [7.773, 0.113, 7.92], [3.589, 0.628, 9.522], [8.379, 9.39, 5.749], [7.676, 7.062, 12.489], [7.14, 9.61, 6.806], [4.124, 10.233, 6.556], [3.674, 7.267, 7.327], [5.342, 6.871, 13.755], [10.28, 2.947, 6.156], [1.846, 8.618, 10.434], [9.906, 0.365, 16.288], [0.508, 0.105, 12.112], [8.844, 6.37, 13.357], [5.905, 9.021, 12.34], [0.056, 8.493, 7.212], [9.87, 8.713, 5.759], [5.913, 2.318, 13.069], [3.287, 7.479, 16.689], [1.703, 1.195, 12.453], [3.478, 9.546, 13.48], [7.48, 7.505, 16.469], [9.538, 0.748, 11.874], [9.252, 5.818, 6.209], [8.962, 2.128, 6.694], [2.338, 7.811, 11.713], [0.132, 4.437, 12.473], [9.746, 4.379, 5.565], [3.961, 7.389, 8.922], [6.796, 8.162, 7.47], [7.65, 5.815, 6.614], [4.055, 0.388, 8.049], [0.745, 3.134, 7.471], [4.787, 1.502, 10.249], [5.089, 6.74, 21.404], [9.121, 4.377, 18.875], [2.38, 0.61, 14.462], [7.004, 4.066, 19.156], [5.088, 2.856, 22.878], [6.773, 7.889, 18.582], [3.338, 4.152, 22.507], [5.209, 3.034, 16.233], [1.589, 2.857, 22.88], [6.84, 9.404, 22.505], [10.339, 0.374, 21.119], [6.838, 2.903, 20.923], [4.999, 7.156, 19.311], [5.091, 8.109, 22.875], [5.088, 0.049, 22.93], [2.382, 9.475, 18.678], [3.337, 2.902, 20.923], [9.256, 3.542, 15.187], [3.339, 9.403, 22.505], [8.024, 9.552, 18.59], [6.836, 4.153, 22.507], [10.45, 5.644, 17.882], [1.292, 5.843, 16.22], [1.325, 6.95, 19.145], [3.339, 0.375, 21.116], [7.139, 2.04, 11.883], [8.587, 6.739, 21.405], [10.342, 8.153, 20.919], [1.43, 4.377, 18.74], [1.981, 1.663, 19.258], [10.339, 9.4, 22.506], [5.124, 1.266, 19.257], [3.34, 5.625, 21.118], [8.72, 5.164, 16.471], [9.161, 9.622, 15.685], [1.588, 6.739, 21.403], [0.659, 9.675, 10.808], [3.109, 2.521, 14.629], [6.789, 5.807, 18.088], [8.589, 8.108, 22.876], [8.588, 0.05, 22.934], [6.809, 0.759, 18.203], [0.318, 3.618, 16.602], [8.3, 1.705, 19.322], [10.34, 2.9, 20.925], [3.551, 0.436, 18.085], [9.976, 8.731, 18.819], [3.149, 7.715, 18.658], [10.068, 7.636, 17.193], [5.09, 1.49, 21.405], [3.34, 8.152, 20.921], [1.588, 5.298, 22.93], [5.088, 5.299, 22.932], [2.178, 3.938, 15.719], [1.589, 1.489, 21.407], [8.59, 2.858, 22.88], [3.428, 10.375, 16.11], [0.671, 9.654, 13.446], [8.585, 5.299, 22.933], [6.837, 5.625, 21.118], [8.676, 7.14, 19.304], [6.842, 8.153, 20.92], [1.588, 8.107, 22.874], [6.841, 0.377, 21.117], [1.59, 0.048, 22.933], [3.232, 3.538, 18.87], [10.338, 4.153, 22.509], [1.785, 7.714, 14.396], [6.73, 2.976, 17.544], [6.249, 2.772, 14.562], [8.591, 1.49, 21.408], [10.336, 5.625, 21.119], [0.761, 0.904, 15.545], [8.993, 1.719, 16.563], [3.712, 4.451, 16.946], [9.551, 3.405, 11.796], [3.235, 3.278, 11.273], [6.499, 1.868, 10.201], [10.361, 2.397, 18.547], [5.036, 4.203, 19.351], [5.429, 9.463, 17.872], [5.075, 10.054, 16.155], [3.298, 2.254, 17.244], [10.411, 0.009, 17.851], [0.314, 8.296, 14.117], [2.573, 8.318, 13.098], [3.318, 5.575, 14.743], [9.505, 7.456, 14.432], [8.961, 8.099, 15.905], [4.94, 5.838, 14.712]]}, "structure_after_r2SCAN": {"cell_angstrom": [10.5, 10.5, 28.0], "elements": "O O O O O O Si O O O O O Si Si O O Si O O Si O O Si Si O O O Si O Si Si O O O O O Si O O O Si O O Si Si Si O Si Si Si Si Si O O Si Si O O O O O Si O O Si O O O O O O O Hf O Hf Hf O Hf Hf Hf O Hf O O O O O O O Hf Hf O Hf Hf O O O O Hf O O O Hf O O O O Hf O O O O O Hf O O O Hf Hf Hf O Hf O O O Hf Hf O O O O O O O O O O Hf Hf O O O Hf O O O O O Th Be Th O O Be O O Be Be O O Be Be", "tags": "110111010000111101000011111101010110011010100010111110011111100110000001211121212222122121212111212211212112111221112111122221221122122221211122111111111111111111", "positions_angstrom": [[9.69, 6.171, 12.346], [5.109, 9.886, 14.987], [5.738, 10.232, 6.178], [2.933, 9.821, 10.084], [1.289, 4.616, 11.826], [4.743, 3.737, 12.51], [6.43, 6.566, 7.407], [3.893, 4.905, 9.987], [1.25, 0.537, 7.291], [0.655, 1.933, 5.171], [3.642, 8.702, 6.616], [6.142, 5.999, 8.928], [5.642, 7.686, 12.476], [4.769, 6.252, 9.782], [10.058, 1.415, 8.974], [4.829, 1.235, 13.096], [0.728, 7.141, 7.807], [2.262, 1.82, 9.388], [9.621, 7.134, 5.261], [8.644, 1.46, 8.146], [10.139, 5.967, 7.565], [3.02, 0.403, 5.498], [1.851, 6.955, 15.536], [8.555, 2.293, 12.152], [4.632, 1.5, 16.525], [-0.068, 4.193, 14.064], [5.356, 5.485, 15.529], [6.525, 6.241, 16.41], [0.461, 9.756, 5.066], [4.65, 10.146, 13.499], [0.999, 1.764, 8.328], [5.163, 6.936, 11.153], [2.16, 6.698, 7.155], [1.15, 7.671, 9.31], [7.861, 5.166, 13.8], [4.944, 6.432, 6.692], [1.363, 0.512, 5.675], [7.544, 2.172, 9.167], [8.56, 2.243, 13.737], [7.773, 0.113, 7.92], [3.565, 0.68, 9.512], [8.379, 9.39, 5.749], [7.237, 7.415, 12.599], [7.14, 9.61, 6.806], [4.124, 10.233, 6.556], [3.674, 7.267, 7.327], [4.7, 7.23, 13.676], [10.28, 2.947, 6.156], [1.689, 8.742, 10.435], [9.21, 0.621, 16.159], [0.146, 0.279, 11.935], [8.424, 6.59, 13.3], [5.425, 9.302, 12.358], [0.056, 8.493, 7.212], [9.87, 8.713, 5.759], [5.732, 2.58, 13.017], [2.614, 7.668, 16.758], [1.27, 1.431, 12.325], [2.999, 9.924, 13.425], [6.771, 7.85, 16.336], [9.195, 0.927, 11.595], [9.252, 5.818, 6.209], [8.962, 2.128, 6.694], [2.071, 7.995, 11.785], [-0.183, 4.664, 12.47], [9.746, 4.379, 5.565], [3.961, 7.389, 8.922], [6.796, 8.162, 7.47], [7.65, 5.815, 6.614], [4.055, 0.388, 8.049], [0.745, 3.134, 7.471], [4.727, 1.59, 10.226], [4.195, 7.162, 21.369], [8.331, 4.731, 18.763], [1.726, 0.88, 14.389], [6.123, 4.465, 19.074], [4.194, 3.278, 22.843], [5.942, 8.286, 18.485], [2.444, 4.574, 22.473], [4.643, 3.41, 15.886], [0.695, 3.278, 22.845], [5.946, 9.825, 22.47], [9.445, 0.795, 21.084], [5.944, 3.324, 20.888], [4.182, 7.588, 19.275], [4.197, 8.53, 22.84], [4.194, 0.47, 22.895], [1.621, 9.838, 18.578], [2.443, 3.323, 20.888], [8.45, 3.72, 15.052], [2.445, 9.824, 22.47], [7.199, 9.955, 18.494], [5.942, 4.574, 22.472], [9.677, 5.899, 17.724], [0.679, 6.03, 16.177], [0.444, 7.353, 19.12], [2.445, 0.796, 21.081], [6.887, 2.33, 11.774], [7.693, 7.16, 21.37], [9.448, 8.574, 20.884], [0.706, 4.741, 18.649], [1.055, 2.006, 19.341], [9.445, 9.822, 22.472], [4.11, 1.753, 19.124], [2.446, 6.046, 21.083], [7.949, 5.483, 16.324], [8.611, 9.834, 15.487], [0.694, 7.16, 21.368], [0.474, 9.814, 10.689], [2.612, 2.75, 14.604], [5.958, 6.184, 17.952], [7.695, 8.529, 22.841], [7.694, 0.471, 22.9], [5.922, 1.169, 18.136], [-0.589, 3.957, 16.55], [7.416, 2.1, 19.256], [9.446, 3.322, 20.89], [2.57, 0.883, 17.917], [9.132, 9.027, 18.758], [2.3, 8.061, 18.678], [9.284, 7.892, 17.149], [4.196, 1.911, 21.37], [2.446, 8.573, 20.886], [0.694, 5.72, 22.896], [4.194, 5.72, 22.897], [1.383, 4.022, 15.708], [0.695, 1.91, 21.372], [7.696, 3.279, 22.845], [2.661, 10.625, 16.036], [0.184, 9.896, 13.326], [7.691, 5.72, 22.899], [5.943, 6.046, 21.083], [7.753, 7.563, 19.275], [5.948, 8.574, 20.885], [0.694, 8.528, 22.839], [5.947, 0.798, 21.082], [0.696, 0.469, 22.898], [2.425, 3.806, 18.818], [9.444, 4.574, 22.474], [1.299, 8.019, 14.425], [5.914, 3.344, 17.46], [6.204, 3.027, 14.512], [7.697, 1.911, 21.373], [9.442, 6.046, 21.085], [0.064, 1.195, 15.414], [8.222, 1.924, 16.436], [3.152, 4.344, 16.863], [9.347, 3.612, 11.655], [2.966, 3.416, 11.297], [6.376, 1.979, 10.124], [9.534, 2.701, 18.462], [4.181, 4.634, 19.322], [4.682, 9.911, 17.774], [4.304, 10.394, 16.151], [1.659, 2.53, 17.154], [9.651, 0.281, 17.747], [-0.189, 8.573, 14.1], [2.195, 8.577, 13.153], [2.746, 5.806, 14.775], [9.071, 7.626, 14.419], [8.339, 8.344, 15.809], [4.278, 6.174, 14.6]]}, "run_times": ["melt and quench of 2 cells with the learned potential PET-MAD, 64 runs (162 atoms): 2,350 to 7,315 s each on 4 vCPUs (AMD EPYC, Intel Xeon).", "r²SCAN relaxation, 128 runs (162 atoms): 141 to 1,270 s each on 16 vCPUs (AMD EPYC, Intel Xeon).", "HSE06 single point, 4 runs (162 atoms): 645 to 1,052 s each on 16 vCPUs (AMD EPYC, Intel Xeon)."]}